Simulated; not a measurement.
{"formula": "CuSiF6", "space_group": "P-1", "property": "infrared spectrum", "method": {"name": "r²SCAN, from the harmonic vibrations at Γ and the Born charges, with those charges from Berry phases, and with the electronic permittivity in HSE06", "program": "dft", "known_error": "In our tests of r²SCAN on 200 measured infrared and Raman lines of 41 crystals, half of the frequencies were within 1.6% and nine in ten within 7%, soft ones worst, but no intensity was compared with a measurement; none of those tests was on a magnet."}, "notes": ["In our tests HSE06's electronic permittivity was 5% below the measured one in MnO, and 7 to 25% below PBEsol+U's in four oxides.", "By symmetry, the optical modes are 9Ag, seen in Raman spectra alone; and 12Au, seen in infrared spectra alone.", "Only a few kinds of bond are examined in naming a mode's motion, so it may also stretch others.", "The lines are at their harmonic, transverse frequencies. Stability away from Γ wasn't calculated. Intensities are areas, averaged over directions and for a mole of the formula as it's written. A relative one has the largest as 100, and is null where symmetry forbids the line. Only the main shares of the kinetic energy are given.", "The remaining notes are on the crystal's structure and ground state.", "r²SCAN can choose the wrong magnetic order, or give one to a crystal that really has none."], "caution": "Some of these results are doubtful; see the notes after them.", "structure": {"cell": {"a": 4.728, "b": 4.881, "c": 5.023, "alpha": 63.03, "beta": 89.78, "gamma": 61.38}, "sites": [["Cu", "1a", 0, 0, 0], ["Si", "1f", 0.5, 0, 0.5], ["F", "2i", 0.1499, 0.1227, 0.262], ["F", "2i", 0.2635, 0.1268, 0.7298], ["F", "2i", 0.4191, 0.4184, 0.2871]], "relaxed_in": "r²SCAN", "starting_structure": "a calculated one from the Alexandria database"}, "values": {"infrared_active_lines": 12, "strongest_line_cm-1": 641, "its_intensity_km_per_mol": 806, "total_intensity_km_per_mol": 2977, "highest_polar_longitudinal_frequency_cm-1": 910, "lines": [{"frequency_cm-1": 122, "symmetry": "Ag", "relative_intensity": null, "raman_active": true, "kinetic_energy": "F 100%", "motion": "turns SiF₆ groups"}, {"frequency_cm-1": 141, "symmetry": "Ag", "relative_intensity": null, "raman_active": true, "kinetic_energy": "F 100%", "motion": "turns SiF₆ groups"}, {"frequency_cm-1": 158, "symmetry": "Au", "relative_intensity": 14, "raman_active": false, "kinetic_energy": "Cu 67%, F 29%", "motion": "stretches Cu–F"}, {"frequency_cm-1": 212, "symmetry": "Ag", "relative_intensity": null, "raman_active": true, "kinetic_energy": "F 100%", "motion": "turns SiF₆ groups"}, {"frequency_cm-1": 215, "symmetry": "Au", "relative_intensity": 11, "raman_active": false, "kinetic_energy": "F 67%, Cu 33%"}, {"frequency_cm-1": 236, "symmetry": "Au", "relative_intensity": 12, "raman_active": false, "kinetic_energy": "F 59%, Cu 39%"}, {"frequency_cm-1": 255, "symmetry": "Au", "relative_intensity": 2, "raman_active": false, "kinetic_energy": "F 94%", "motion": "bends SiF₆ groups"}, {"frequency_cm-1": 297, "symmetry": "Au", "relative_intensity": 11, "raman_active": false, "kinetic_energy": "F 68%, Cu 27%", "motion": "bends SiF₆ groups"}, {"frequency_cm-1": 343, "symmetry": "Au", "relative_intensity": 14, "raman_active": false, "kinetic_energy": "F 84%", "motion": "bends SiF₆ groups"}, {"frequency_cm-1": 373, "symmetry": "Ag", "relative_intensity": null, "raman_active": true, "kinetic_energy": "F 100%", "motion": "stretches Si–F antisymmetrically"}, {"frequency_cm-1": 389, "symmetry": "Ag", "relative_intensity": null, "raman_active": true, "kinetic_energy": "F 100%", "motion": "bends SiF₆ groups"}, {"frequency_cm-1": 404, "symmetry": "Ag", "relative_intensity": null, "raman_active": true, "kinetic_energy": "F 100%", "motion": "bends SiF₆ groups"}, {"frequency_cm-1": 417, "symmetry": "Ag", "relative_intensity": null, "raman_active": true, "kinetic_energy": "F 100%", "motion": "bends SiF₆ groups"}, {"frequency_cm-1": 455, "symmetry": "Au", "relative_intensity": 9, "raman_active": false, "kinetic_energy": "F 73%, Si 26%", "motion": "bends SiF₆ groups"}, {"frequency_cm-1": 507, "symmetry": "Ag", "relative_intensity": null, "raman_active": true, "kinetic_energy": "F 100%", "motion": "stretches Si–F antisymmetrically"}, {"frequency_cm-1": 509, "symmetry": "Au", "relative_intensity": 11, "raman_active": false, "kinetic_energy": "F 50%, Si 39%", "motion": "bends SiF₆ groups"}, {"frequency_cm-1": 520, "symmetry": "Au", "relative_intensity": 18, "raman_active": false, "kinetic_energy": "F 49%, Si 41%", "motion": "bends SiF₆ groups"}, {"frequency_cm-1": 641, "symmetry": "Au", "relative_intensity": 100, "raman_active": false, "kinetic_energy": "F 59%, Si 41%", "motion": "stretches Si–F antisymmetrically"}, {"frequency_cm-1": 645, "symmetry": "Au", "relative_intensity": 91, "raman_active": false, "kinetic_energy": "F 60%, Si 39%", "motion": "stretches Si–F antisymmetrically"}, {"frequency_cm-1": 707, "symmetry": "Ag", "relative_intensity": null, "raman_active": true, "kinetic_energy": "F 100%", "motion": "stretches Si–F symmetrically"}, {"frequency_cm-1": 801, "symmetry": "Au", "relative_intensity": 76, "raman_active": false, "kinetic_energy": "Si 57%, F 43%", "motion": "stretches Si–F antisymmetrically"}]}, "ground_state": {"method": "r²SCAN", "program": "dft", "energy_above_hull_meV_per_atom": 2, "magnetic_order": "ferromagnetic", "kind_of_order_is_decided_in_this_method": false}, "notes_on_the_results": {"notes": ["The second strongest line, at 645 cm⁻¹, is 91% as strong as the strongest, so a small error could make them change places.", "The Born charges, as means over directions and each element's atoms, are 2.22 for Cu, 3.86 for Si and −1.01 for F. A line's dipole needn't follow from the mean Born charges, since their principal values run from −1.79 to −0.60 for F.", "The remaining notes are on the crystal's structure and ground state.", "The crystal's relaxation began in space group R-3 with 8 atoms in the primitive cell, and didn't keep that symmetry.", "The magnetic order is undecided, since the lowest states are too close to rank with confidence.", "The gap depends on the order: in r²SCAN and on the same k-points, another state, with opposed spins and no net moment, has a gap that is 0.09 eV wider.", "Without a U, the gap in r²SCAN of a compound with moments on an open d shell can be several times too narrow."]}, "run_times": {"this_property": ["r²SCAN finite-difference Γ-point phonons with their ground state (8 atoms, 294 k-points, spin-polarised): 3.6 min on 16 vCPUs (Intel Xeon).", "r²SCAN single point with Berry-phase polarisation, 25 runs (8 atoms, 8×8×8 k-mesh, spin-polarised): 6 to 43 s each on 16 vCPUs, summing to 10 min.", "HSE06 single point (8 atoms, 5×5×5 k-mesh, spin-polarised): 46 s on 16 vCPUs (Intel Xeon).", "HSE06 DFPT permittivity and Born charges with their ground state (8 atoms, 5×5×5 k-mesh, further k-points of its own for the field's response, spin-polarised): 2.4 min on 16 vCPUs (AMD EPYC).", "Together these used 4.5 vCPU-hours."]}}